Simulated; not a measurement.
{"formula": "Na2CuVF7", "space_group": "Pnma", "property": "electric field gradients and quadrupole couplings", "method": {"name": "r²SCAN+U (U = 1 eV on V)", "program": "dft", "known_error": "In our tests on 74 crystals, none a known magnet or with a U, 83 quadrupole couplings lay typically 10% from the measured ones, but small ones can be far off, and in four salts with nearly degenerate d orbitals Fe's Mössbauer splittings were mostly 1.6 to 3 times too large."}, "notes": ["The gradients are for atoms at rest. Vzz is the tensor's principal value of largest size. A coupling is the size of eQVzz/h, for the isotope's tabulated quadrupole moment Q (Stone, IAEA, INDC(NDS)-0833, 2021). A site's number counts its element's sites in the structure's order.", "The gradients are those of the magnetic state, whose order, uneven filling of the orbitals or slight distortion can give a site a gradient or an asymmetry that the structure's symmetry forbids. Where it makes a site's atoms differ, the largest is given. An NQR line leaves out the hyperfine field of that order, which would split it.", "The remaining notes are on the crystal's structure and ground state.", "r²SCAN+U can choose the wrong magnetic order, or give one to a crystal that really has none."], "caution": "Some of these results are doubtful; see the notes after them.", "values": {"sites": {"Na1": {"Vzz_1e21_V_per_m2": -0.91, "asymmetry": 0.51, "isotope": "23Na", "quadrupole_coupling_size_MHz": 2.29, "highest_NQR_line_MHz": 1.19}, "Na2": {"Vzz_1e21_V_per_m2": 0.88, "asymmetry": 0.99, "isotope": "23Na", "quadrupole_coupling_size_MHz": 2.22, "highest_NQR_line_MHz": 1.28}, "Cu": {"Vzz_1e21_V_per_m2": -22.4, "asymmetry": 0.06, "Vzz_axis": "at 87° to its shortest bond (to F)", "isotope": "63Cu", "quadrupole_coupling_size_MHz": 119, "highest_NQR_line_MHz": 59.7}, "V": {"Vzz_1e21_V_per_m2": -8.66, "asymmetry": 0.68, "isotope": "51V", "quadrupole_coupling_size_MHz": 10.9, "highest_NQR_line_MHz": 2.22}, "F1": {"Vzz_1e21_V_per_m2": 10.1, "asymmetry": 0.53}, "F2": {"Vzz_1e21_V_per_m2": 5.81, "asymmetry": 0.56}, "F3": {"Vzz_1e21_V_per_m2": 6.09, "asymmetry": 0.6}, "F4": {"Vzz_1e21_V_per_m2": 5.69, "asymmetry": 0.4}, "F5": {"Vzz_1e21_V_per_m2": 8.47, "asymmetry": 0.53}}}, "structure": {"cell": {"a": 10.296, "b": 7.065, "c": 7.562}, "sites": [["Na", "4a", 0, 0, 0], ["Na", "4c", 0.2684, 0.25, 0.2728], ["Cu", "4b", 0, 0, 0.5], ["V", "4c", 0.2435, 0.25, 0.7871], ["F", "4c", -0.0177, 0.25, 0.4065], ["F", "4c", 0.1618, 0.25, 0.019], ["F", "4c", 0.3364, 0.25, 0.5614], ["F", "8d", 0.1202, 0.0534, 0.7353], ["F", "8d", 0.1466, 0.5325, 0.3474]], "relaxed_in": "r²SCAN+U (U = 1 eV on V)", "starting_structure": "a calculated one from the Materials Project"}, "ground_state": {"method": "r²SCAN+U", "program": "dft", "energy_above_hull_meV_per_atom": 11, "magnetic_order": "ferrimagnetic", "kind_of_order_is_decided_in_this_method": false}, "notes_on_the_results": {"notes": ["Among the atoms of Cu, Vzz lies along 4 different directions.", "By Löwdin's projections, Cu's d orbitals hold 9.20 electrons, and dxy + dx²−y² − (dxz + dyz)/2 − dz² is −0.71, with z along the axis of Vzz. These counts move charge from anions to cations, so they compare only between sites with like neighbours, and to about 0.03 electron. A positive imbalance makes Vzz more positive, but uneven p orbitals, which aren't counted, often outweigh it.", "Where the asymmetry is near 1, Vzz's sign and axis say little.", "The remaining notes are on the crystal's structure and ground state.", "The magnetic order is undecided, since the lowest states are too close to rank with confidence.", "The gap depends on the order: in r²SCAN+U and on the same k-points, another state, with opposed spins and no net moment, has a gap that is 0.20 eV wider.", "The electrons with a U may settle in several states, and this is the lowest that a search found in this cell.", "The crystal has moments on Cu, which has no U, and in our tests on such compounds the gap in r²SCAN+U was typically a third of HSE06's."]}, "run_times": {"this_property": ["r²SCAN+U single point with electric field gradients (44 atoms, 72 k-points, spin-polarised): 87 s on 16 vCPUs (AMD EPYC).", "r²SCAN+U single point (44 atoms, 72 k-points, spin-polarised): 3.3 min on 16 vCPUs (AMD EPYC).", "Together these used 77 vCPU-minutes."]}}